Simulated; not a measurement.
{"formula": "CrF4", "space_group": "I4_1md", "property": "magnetic ground state among collinear orders", "method": {"name": "r²SCAN+U (U = 1 eV on Cr)", "program": "dft", "known_error": "On oxides and halides with a U in our tests, it told rightly whether a magnet has a net moment or is an antiferromagnet in 158 of 184, missed measured ordered moments by 0.3 μB on average, and gave an order to 10 of 11 that really have none. Its competing phases and elements may have used any of our builds. Put on one zero, their energies agreed within 0.13 meV per atom in nine of ten, but about one magnetic run in fifty ended in another state."}, "notes": ["The moments are spins alone, and a site's is that within a sphere whose radius is about 0.4 of its atom's shortest bond.", "In our tests on five chlorides and bromides, the gap in r²SCAN with a U was up to 1.5 eV too narrow. We have tested no fluoride, whose gap may be several eV too narrow."], "caution": "Some of these results are doubtful; see the notes after them.", "values": {"magnetic_order": "antiferromagnetic", "kind_of_order_is_decided_in_this_method": true, "net_moment_μB_per_formula_unit": 0.0, "site_moments_μB": {"Cr": [1.56, -1.56]}, "list_of_orders": [{"order": "the ground state's order (spins opposed in all of the Cr–Cr pairs at 3.50 Å and none at 5.38 Å)", "energy_meV_per_magnetic_atom": -12.1}, {"order": "spins opposed in 3/4 of the Cr–Cr pairs at 3.50 Å and half at 5.38 Å", "energy_meV_per_magnetic_atom": -9.3}, {"order": "spins opposed in half of the Cr–Cr pairs at 3.50 Å and half at 5.38 Å", "energy_meV_per_magnetic_atom": -6.3}, {"order": "spins opposed in half of the Cr–Cr pairs at 3.50 Å and all at 5.38 Å", "energy_meV_per_magnetic_atom": -6.2}, {"order": "parallel spins", "energy_meV_per_magnetic_atom": 0}]}, "structure": {"cell": {"a": 6.328, "c": 5.967}, "sites": [["Cr", "4a", 0, 0, 0], ["F", "8b", 0, 0.1975, 0.2465], ["F", "8b", 0, 0.2071, 0.8168]], "relaxed_in": "r²SCAN+U (U = 1 eV on Cr)", "starting_structure": "a calculated one from the Open Quantum Materials Database"}, "ground_state": {"method": "r²SCAN+U", "program": "dft", "energy_above_hull_meV_per_atom": 12}, "notes_on_the_results": {"notes": ["By their coarse meshes of k-points, the list's energies can be several meV off.", "The crystal's relaxation began in space group Fdd2 with 10 atoms in the primitive cell, and ended within 0.03 Å of the higher symmetry of space group I4_1md.", "The crystal lies 12 meV per atom above another structure of this formula, a measured one (COD 1535142) in space group C2/c.", "Spins are opposed in all of the Cr–Cr pairs at 3.50 Å. The spins form alternating (110) layers, 2.2 Å apart.", "This is the lowest state found from 12 collinear starts. The list's distances and energies, per Cr, are from rougher runs with fewer k-points, on the structure relaxed from parallel spins. With the two compared states relaxed and with the full k-points, this state lies 12.4 meV per Cr below parallel spins. The list leaves out further states, from −3.1 up.", "The electrons with a U may settle in several states, and this is the lowest that a search found in this cell."]}}